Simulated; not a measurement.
{"formula": "V6NS2", "space_group": "C2/m", "property": "orbital make-up of the electronic states", "method": {"name": "r²SCAN, with Löwdin's projections of the states", "program": "our DFT code", "known_error": "In our tests on 61 crystals, our DFT code and VASP agreed within 0.05 eV on a centre and 1 point on a share nine times in ten, but another choice of orbitals often changes a share by 10 to 60% of itself, and typically moves a centre by 0.1 eV, or by 0.3 for an early metal's d and 0.7 for a metal's p."}, "notes": ["Our DFT code projects the states on free atoms' orbitals, made orthogonal by Löwdin's method, and our own script averages over energy, so counts and shares are approximate.", "A shell's centre is the mean energy of the middle 80% of its filled states, over all its element's atoms, and its marks are the means around their 10% and 90% points. Its count includes its share of the bonds, so a formally empty shell has one too.", "What a shell has below the lowest energy that is counted, as in the 2s bands of N, O and F, is left out, so its count can be short.", "Energies are from the Fermi level, and states are counted down to −12 eV. A shell may have gaps between its marks, so its centre is a mean and needn't be a level. Weight in a distant band can pull a mark far out, and the centre too.", "Densities of states are of both spins, and are converged to about 5%, except beside narrow peaks and in dips. Those at the Fermi level are averaged over about 0.1 eV, so beside a steep edge they take in its tail.", "The rest of the states lies in shells that aren't named, such as most elements' outer s, or in no orbital, as between the atoms. Most metals' empty p shells aren't projected on, so their neighbours' counts and shares take in part of that weight."], "caution": "The crystal's structure or ground state is in some doubt; see the notes after the results.", "values": {"filled_shells": {"V 3d": {"electrons_per_atom": 3.9, "centre_eV": -2.23, "lower_mark_eV": -6.3, "upper_mark_eV": -0.4}, "N 2p": {"electrons_per_atom": 4.1, "centre_eV": -6.19, "lower_mark_eV": -7.7, "upper_mark_eV": -4.7}, "S 3p": {"electrons_per_atom": 4.5, "centre_eV": -6.89, "lower_mark_eV": -8.3, "upper_mark_eV": -4.5}}, "states_at_the_fermi_level_per_eV_per_atom": 0.71, "mean_states_per_eV_per_atom_in_ranges_from_the_fermi_level": {"−1.5 to 0 eV": 0.64, "−0.3 to 0 eV": 0.7, "0 to 0.3 eV": 0.73, "0 to 1.5 eV": 1.07}, "shares_at_the_fermi_level_percent": {"V 3d": 91, "S 3p": 3, "N 2p": 1, "the rest": 5}, "states_at_the_fermi_level_per_eV_per_atom_of_its_element": {"V 3d": 0.97, "N 2p": 0.079, "S 3p": 0.1}}, "structure": {"cell": {"a": 9.735, "b": 3.127, "c": 7, "beta": 91}, "sites": [["V", "4i", 0.0449, 0, 0.7156], ["V", "4i", 0.3535, 0, 0.567], ["V", "4i", 0.3776, 0, 0.9496], ["N", "2a", 0, 0, 0], ["S", "4i", 0.2643, 0, 0.2437]], "relaxed_in": "r²SCAN", "starting_structure": "a calculated one from the Alexandria database"}, "ground_state": {"method": "r²SCAN", "program": "our DFT code", "energy_above_hull_meV_per_atom": 147, "magnetic_order": "antiferromagnetic", "kind_of_order_is_decided_in_this_method": false}, "notes_on_the_results": {"notes": ["Within 1.5 eV of the Fermi level the density of states, per eV and atom and averaged over about 0.1 eV, is highest (1.54) at +1.40 eV. Within 1.5 eV of the Fermi level it is lowest (0.48) at −0.70 eV.", "The remaining notes are on the crystal's structure and ground state.", "The magnetic order is undecided, since the lowest states are too close to rank with confidence. DFT often gives a metal weak moments that the real one lacks, so this one's may not be real."]}, "run_times": {"this_property": ["Our DFT code, r²SCAN single point with density of states (9 atoms, 720 k-points, 4,840-point k-mesh for the density of states, spin-polarised): 2.7 min on 16 vCPUs (AMD EPYC)."]}}